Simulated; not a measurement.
{"material": "amorphous Dy₀.₇Ga₀.₃O₀.₉₁N₀.₃₉ on GaN", "family": "amorphous insulators on GaN and silicon carbide", "design": {"channel": "GaN", "host": "Dy", "guest": "Ga", "share": 0.3, "nitrogen": 0.3}, "what": "one periodic stack of amorphous Dy₀.₇Ga₀.₃O₀.₉₁N₀.₃₉ and GaN(0001), with two interfaces", "formula": "Dy35Ga135H18N142O51", "method": "Quenched from the melt with the learned potential PET-MAD, and partly relaxed in r²SCAN (our DFT code) with the channel's inner planes held. The barriers use this stack's line-up, HSE06 edges for the channel, and dielectric-dependent PBE0 edges for the vibrating glass. The channel is two mirrored halves, whose backs are capped with hydrogen and face each other across a gap.", "check_against_measurements": {"summary": "Barriers for holes were compared with 18 photoemission values from three groups, mostly of simple oxides on GaN. A change of insulator within one group's values was 0.63 eV off, against 1.03 eV for predicting no change, but among the metal oxides alone it was hardly better than predicting no change. Barriers for electrons failed the same check (1.6 eV off, no better than no change), and oxynitrides, the interface's own dipole and the other properties are unchecked.", "properties": {"barrier for holes": {"bar": "missed, with an error in a change of 0.63 eV, where 0.5 was allowed and predicting no change gives 1.03", "least_change_taken_as_resolved": "0.65 eV"}}, "failed": {"barrier for electrons": "an error in a change of 1.63 eV, against a bar of 0.50 and 1.60 for predicting no change"}}, "known_limit": "Against 12 measured cases on GaN and SiC, ten of this method's conduction edges were within about 0.8 eV, as often high as low. MgO's was about 3 eV too low, and that of an oxide of Al and Ti 1.5 eV too high. So a change in the barrier for electrons between insulators was no better than predicting none. Where our DFT code holds a lanthanide's 4f shell in the core, it uses pslibrary's PAW files with an added f projector. That projector was set by agreement with VASP, so a repeat in VASP isn't wholly independent.", "caveats": ["The learned potential treated Dy as Y. DFT has Dy with its 4f shell in the core, so the edges leave out any 4f levels.", "By our own rule, a cell is partly crystallised if its cations' strongest Bragg peak is over half a perfect crystal's. Glassy ones have 0.15 to 0.4 of it, and some lie between.", "The hybrid's gaps of these glasses can miss those of real films by about 2 eV either way. Silica's is 9.9 eV against a measured 8.9 (Afanas'ev and Stesmans, 2000), and MgO's barriers on GaN are 2.3 eV for holes and 0.1 for electrons, against a measured 1.2 and 2.8 (Supardan and colleagues, 2019)."], "quench_ps": 13.8, "partly_crystallised": false, "strongest_bragg_peak_of_the_cations": 0.22, "barriers_ev": {"electrons": 1.465, "holes": -0.755}, "r2scan_gap_at_one_k_point_ev": 1.296, "largest_force_left_ev_angstrom": 0.056, "structure_from_learned_potential": {"lattice_angstrom": [[9.567, 5.524, 0.0], [-9.567, 5.524, 0.0], [0.0, 0.0, 47.41]], "sites_fractional": [["Ga", 0.9997, 0.5003, 0.5875], ["Ga", 0.1606, 0.8325, 0.5897], ["Ga", 0.9979, 0.9939, 0.596], ["Ga", 0.1549, 0.3268, 0.5913], ["Ga", 0.3295, 0.6633, 0.5904], ["Ga", 0.3281, 0.1646, 0.5911], ["Ga", 0.4916, 0.4934, 0.5976], ["Ga", 0.6661, 0.8336, 0.5852], ["Ga", 0.4946, 0.0, 0.5911], ["Ga", 0.6637, 0.3364, 0.5901], ["Ga", 0.8324, 0.6657, 0.5916], ["Ga", 0.8238, 0.1688, 0.5925], ["N", 0.1679, 0.6688, 0.5768], ["N", 0.3301, 0.9994, 0.5775], ["N", 0.1585, 0.1611, 0.5784], ["N", 0.3297, 0.4966, 0.5793], ["N", 0.4972, 0.8325, 0.5786], ["N", 0.4957, 0.3351, 0.5789], ["N", 0.6594, 0.6614, 0.5805], ["N", 0.8326, 0.0025, 0.5795], ["N", 0.6587, 0.1656, 0.5779], ["N", 0.8314, 0.5009, 0.577], ["N", 0.9942, 0.8319, 0.5778], ["N", 0.9911, 0.3285, 0.577], ["Ga", 0.1672, 0.6675, 0.5359], ["Ga", 0.3331, 0.0006, 0.5366], ["Ga", 0.1652, 0.1654, 0.5374], ["Ga", 0.3335, 0.4988, 0.5377], ["Ga", 0.4983, 0.8334, 0.5361], ["Ga", 0.4989, 0.3339, 0.5375], ["Ga", 0.6651, 0.6633, 0.5371], ["Ga", 0.8364, 0.0027, 0.5371], ["Ga", 0.6661, 0.1668, 0.5367], ["Ga", 0.8329, 0.5001, 0.5362], ["Ga", 0.9992, 0.8339, 0.5369], ["Ga", 0.9993, 0.3322, 0.5363], ["N", 0.0, 0.5, 0.5235], ["N", 0.1667, 0.8333, 0.5235], ["N", 0.0, 0.0, 0.5235], ["N", 0.1667, 0.3333, 0.5235], ["N", 0.3333, 0.6667, 0.5235], ["N", 0.3333, 0.1667, 0.5235], ["N", 0.5, 0.5, 0.5235], ["N", 0.6667, 0.8333, 0.5235], ["N", 0.5, 0.0, 0.5235], ["N", 0.6667, 0.3333, 0.5235], ["N", 0.8333, 0.6667, 0.5235], ["N", 0.8333, 0.1667, 0.5235], ["Ga", 0.0, 0.5, 0.4822], ["Ga", 0.1667, 0.8333, 0.4822], ["Ga", 0.0, 0.0, 0.4822], ["Ga", 0.1667, 0.3333, 0.4822], ["Ga", 0.3333, 0.6667, 0.4822], ["Ga", 0.3333, 0.1667, 0.4822], ["Ga", 0.5, 0.5, 0.4822], ["Ga", 0.6667, 0.8333, 0.4822], ["Ga", 0.5, 0.0, 0.4822], ["Ga", 0.6667, 0.3333, 0.4822], ["Ga", 0.8333, 0.6667, 0.4822], ["Ga", 0.8333, 0.1667, 0.4822], ["N", 0.1667, 0.6667, 0.4687], ["N", 0.3333, 1.0, 0.4687], ["N", 0.1667, 0.1667, 0.4687], ["N", 0.3333, 0.5, 0.4687], ["N", 0.5, 0.8333, 0.4687], ["N", 0.5, 0.3333, 0.4687], ["N", 0.6667, 0.6667, 0.4687], ["N", 0.8333, 1.0, 0.4687], ["N", 0.6667, 0.1667, 0.4687], ["N", 0.8333, 0.5, 0.4687], ["N", 0.0, 0.8333, 0.4687], ["N", 1.0, 0.3333, 0.4687], ["Ga", 0.1667, 0.6667, 0.4275], ["Ga", 0.3333, 1.0, 0.4275], ["Ga", 0.1667, 0.1667, 0.4275], ["Ga", 0.3333, 0.5, 0.4275], ["Ga", 0.5, 0.8333, 0.4275], ["Ga", 0.5, 0.3333, 0.4275], ["Ga", 0.6667, 0.6667, 0.4275], ["Ga", 0.8333, 1.0, 0.4275], ["Ga", 0.6667, 0.1667, 0.4275], ["Ga", 0.8333, 0.5, 0.4275], ["Ga", 0.0, 0.8333, 0.4275], ["Ga", 1.0, 0.3333, 0.4275], ["N", 0.0, 0.5, 0.414], ["N", 0.1667, 0.8333, 0.414], ["N", 0.0, 0.0, 0.414], ["N", 0.1667, 0.3333, 0.414], ["N", 0.3333, 0.6667, 0.414], ["N", 0.3333, 0.1667, 0.414], ["N", 0.5, 0.5, 0.414], ["N", 0.6667, 0.8333, 0.414], ["N", 0.5, 0.0, 0.414], ["N", 0.6667, 0.3333, 0.414], ["N", 0.8333, 0.6667, 0.414], ["N", 0.8333, 0.1667, 0.414], ["Ga", 0.0, 0.5, 0.3727], ["Ga", 0.1667, 0.8333, 0.3727], ["Ga", 0.0, 0.0, 0.3727], ["Ga", 0.1667, 0.3333, 0.3727], ["Ga", 0.3333, 0.6667, 0.3727], ["Ga", 0.3333, 0.1667, 0.3727], ["Ga", 0.5, 0.5, 0.3727], ["Ga", 0.6667, 0.8333, 0.3727], ["Ga", 0.5, 0.0, 0.3727], ["Ga", 0.6667, 0.3333, 0.3727], ["Ga", 0.8333, 0.6667, 0.3727], ["Ga", 0.8333, 0.1667, 0.3727], ["N", 0.1667, 0.6667, 0.3592], ["N", 0.3333, 1.0, 0.3592], ["N", 0.1667, 0.1667, 0.3592], ["N", 0.3333, 0.5, 0.3592], ["N", 0.5, 0.8333, 0.3592], ["N", 0.5, 0.3333, 0.3592], ["N", 0.6667, 0.6667, 0.3592], ["N", 0.8333, 1.0, 0.3592], ["N", 0.6667, 0.1667, 0.3592], ["N", 0.8333, 0.5, 0.3592], ["N", 0.0, 0.8333, 0.3592], ["N", 1.0, 0.3333, 0.3592], ["H", 0.3333, 1.0, 0.3377], ["H", 0.1667, 0.1667, 0.3377], ["H", 0.3333, 0.5, 0.3377], ["H", 0.5, 0.8333, 0.3377], ["H", 0.6667, 0.6667, 0.3377], ["H", 0.6667, 0.1667, 0.3377], ["H", 0.8333, 0.5, 0.3377], ["H", 0.0, 0.8333, 0.3377], ["H", 1.0, 0.3333, 0.3377], ["Ga", 0.9752, 0.49, 0.0002], ["Ga", 0.1679, 0.8352, 0.0071], ["Ga", 0.003, 0.9973, 0.999], ["Ga", 0.1721, 0.3419, 0.9993], ["Ga", 0.3229, 0.6615, 0.9974], ["Ga", 0.3395, 0.1792, 0.9949], ["Ga", 0.5067, 0.5115, 0.0012], ["Ga", 0.6645, 0.8346, 0.008], ["Ga", 0.5049, 0.0085, 0.9986], ["Ga", 0.6876, 0.3414, 0.9983], ["Ga", 0.8381, 0.6752, 0.9982], ["Ga", 0.8428, 0.1675, 0.9999], ["N", 0.1567, 0.6609, 0.0131], ["N", 0.3359, 0.0069, 0.0118], ["N", 0.1693, 0.1716, 0.0115], ["N", 0.3345, 0.5053, 0.0139], ["N", 0.4934, 0.8332, 0.0115], ["N", 0.5107, 0.3399, 0.0111], ["N", 0.6734, 0.6734, 0.0154], ["N", 0.8366, 0.998, 0.0144], ["N", 0.6734, 0.168, 0.0131], ["N", 0.83, 0.5113, 0.0162], ["N", 0.0029, 0.8364, 0.0149], ["N", 0.004, 0.3389, 0.0133], ["Ga", 0.1647, 0.6638, 0.0551], ["Ga", 0.3354, 0.0036, 0.0547], ["Ga", 0.1678, 0.1677, 0.0536], ["Ga", 0.3331, 0.5003, 0.0548], ["Ga", 0.4969, 0.8331, 0.0549], ["Ga", 0.5022, 0.3339, 0.0533], ["Ga", 0.668, 0.6655, 0.0561], ["Ga", 0.8358, 0.0016, 0.0558], ["Ga", 0.6682, 0.1679, 0.0544], ["Ga", 0.8327, 0.5013, 0.0558], ["Ga", 0.9979, 0.8329, 0.0557], ["Ga", 0.0013, 0.3345, 0.0547], ["N", 0.0, 0.5, 0.0683], ["N", 0.1667, 0.8333, 0.0683], ["N", 0.0, 0.0, 0.0683], ["N", 0.1667, 0.3333, 0.0683], ["N", 0.3333, 0.6667, 0.0683], ["N", 0.3333, 0.1667, 0.0683], ["N", 0.5, 0.5, 0.0683], ["N", 0.6667, 0.8333, 0.0683], ["N", 0.5, 0.0, 0.0683], ["N", 0.6667, 0.3333, 0.0683], ["N", 0.8333, 0.6667, 0.0683], ["N", 0.8333, 0.1667, 0.0683], ["Ga", 0.0, 0.5, 0.1096], ["Ga", 0.1667, 0.8333, 0.1096], ["Ga", 0.0, 0.0, 0.1096], ["Ga", 0.1667, 0.3333, 0.1096], ["Ga", 0.3333, 0.6667, 0.1096], ["Ga", 0.3333, 0.1667, 0.1096], ["Ga", 0.5, 0.5, 0.1096], ["Ga", 0.6667, 0.8333, 0.1096], ["Ga", 0.5, 0.0, 0.1096], ["Ga", 0.6667, 0.3333, 0.1096], ["Ga", 0.8333, 0.6667, 0.1096], ["Ga", 0.8333, 0.1667, 0.1096], ["N", 0.1667, 0.6667, 0.1231], ["N", 0.3333, 1.0, 0.1231], ["N", 0.1667, 0.1667, 0.1231], ["N", 0.3333, 0.5, 0.1231], ["N", 0.5, 0.8333, 0.1231], ["N", 0.5, 0.3333, 0.1231], ["N", 0.6667, 0.6667, 0.1231], ["N", 0.8333, 1.0, 0.1231], ["N", 0.6667, 0.1667, 0.1231], ["N", 0.8333, 0.5, 0.1231], ["N", 0.0, 0.8333, 0.1231], ["N", 1.0, 0.3333, 0.1231], ["Ga", 0.1667, 0.6667, 0.1643], ["Ga", 0.3333, 1.0, 0.1643], ["Ga", 0.1667, 0.1667, 0.1643], ["Ga", 0.3333, 0.5, 0.1643], ["Ga", 0.5, 0.8333, 0.1643], ["Ga", 0.5, 0.3333, 0.1643], ["Ga", 0.6667, 0.6667, 0.1643], ["Ga", 0.8333, 1.0, 0.1643], ["Ga", 0.6667, 0.1667, 0.1643], ["Ga", 0.8333, 0.5, 0.1643], ["Ga", 0.0, 0.8333, 0.1643], ["Ga", 1.0, 0.3333, 0.1643], ["N", 0.0, 0.5, 0.1778], ["N", 0.1667, 0.8333, 0.1778], ["N", 0.0, 0.0, 0.1778], ["N", 0.1667, 0.3333, 0.1778], ["N", 0.3333, 0.6667, 0.1778], ["N", 0.3333, 0.1667, 0.1778], ["N", 0.5, 0.5, 0.1778], ["N", 0.6667, 0.8333, 0.1778], ["N", 0.5, 0.0, 0.1778], ["N", 0.6667, 0.3333, 0.1778], ["N", 0.8333, 0.6667, 0.1778], ["N", 0.8333, 0.1667, 0.1778], ["Ga", 0.0, 0.5, 0.2191], ["Ga", 0.1667, 0.8333, 0.2191], ["Ga", 0.0, 0.0, 0.2191], ["Ga", 0.1667, 0.3333, 0.2191], ["Ga", 0.3333, 0.6667, 0.2191], ["Ga", 0.3333, 0.1667, 0.2191], ["Ga", 0.5, 0.5, 0.2191], ["Ga", 0.6667, 0.8333, 0.2191], ["Ga", 0.5, 0.0, 0.2191], ["Ga", 0.6667, 0.3333, 0.2191], ["Ga", 0.8333, 0.6667, 0.2191], ["Ga", 0.8333, 0.1667, 0.2191], ["N", 0.1667, 0.6667, 0.2326], ["N", 0.3333, 1.0, 0.2326], ["N", 0.1667, 0.1667, 0.2326], ["N", 0.3333, 0.5, 0.2326], ["N", 0.5, 0.8333, 0.2326], ["N", 0.5, 0.3333, 0.2326], ["N", 0.6667, 0.6667, 0.2326], ["N", 0.8333, 1.0, 0.2326], ["N", 0.6667, 0.1667, 0.2326], ["N", 0.8333, 0.5, 0.2326], ["N", 0.0, 0.8333, 0.2326], ["N", 1.0, 0.3333, 0.2326], ["H", 0.3333, 1.0, 0.2541], ["H", 0.1667, 0.1667, 0.2541], ["H", 0.3333, 0.5, 0.2541], ["H", 0.5, 0.8333, 0.2541], ["H", 0.6667, 0.6667, 0.2541], ["H", 0.6667, 0.1667, 0.2541], ["H", 0.8333, 0.5, 0.2541], ["H", 0.0, 0.8333, 0.2541], ["H", 1.0, 0.3333, 0.2541], ["Dy", 0.3962, 0.8028, 0.9264], ["Dy", 0.5741, 0.6358, 0.7346], ["O", 0.6831, 0.8398, 0.8035], ["O", 0.7238, 0.5761, 0.7943], ["O", 0.9623, 0.5776, 0.9192], ["N", 0.273, 0.0668, 0.729], ["N", 0.8264, 0.823, 0.8986], ["N", 0.0259, 0.8769, 0.7782], ["Ga", 0.8021, 0.517, 0.9432], ["N", 0.6343, 0.9088, 0.9236], ["Dy", 0.9533, 0.0502, 0.876], ["Dy", 0.7389, 0.1317, 0.9323], ["N", 0.4186, 0.9248, 0.7597], ["O", 0.2663, 0.6569, 0.9605], ["O", 0.0105, 0.8441, 0.6913], ["O", 0.3409, 0.4417, 0.8242], ["O", 0.1057, 0.4558, 0.8491], ["O", 0.5209, 0.0329, 0.9599], ["O", 0.6851, 0.3545, 0.629], ["Dy", 0.5878, 0.4211, 0.8791], ["O", 0.9446, 0.1084, 0.6987], ["Dy", 0.2223, 0.5733, 0.8101], ["O", 0.786, 0.8523, 0.7365], ["O", 0.2006, 0.7292, 0.836], ["O", 0.9011, 0.8682, 0.8414], ["O", 0.3176, 0.1644, 0.6298], ["Dy", 0.4198, 0.9904, 0.7155], ["O", 0.0922, 0.8091, 0.8789], ["O", 0.5158, 0.5847, 0.9659], ["Dy", 0.904, 0.9721, 0.8016], ["Dy", 0.0801, 0.4728, 0.9384], ["O", 0.8307, 0.6453, 0.6303], ["O", 0.0137, 0.5139, 0.6265], ["N", 0.3587, 0.407, 0.7271], ["O", 0.1234, 0.0604, 0.9021], ["O", 0.575, 0.1828, 0.9085], ["Dy", 0.6224, 0.1735, 0.6559], ["N", 0.8437, 0.5714, 0.8548], ["Ga", 0.2918, 0.3097, 0.6445], ["Dy", 0.0456, 0.5931, 0.8754], ["N", 0.4095, 0.6203, 0.775], ["O", 0.4974, 0.0003, 0.824], ["O", 0.48, 0.9845, 0.6309], ["O", 0.2824, 0.9347, 0.9255], ["Dy", 0.7588, 0.3714, 0.7162], ["N", 0.8253, 0.121, 0.7883], ["N", 0.4639, 0.4787, 0.6383], ["Dy", 0.6811, 0.7373, 0.9368], ["N", 0.9823, 0.5786, 0.7954], ["O", 0.9658, 0.2261, 0.9101], ["N", 0.9498, 0.358, 0.7349], ["Dy", 0.2816, 0.363, 0.7719], ["N", 0.3565, 0.2124, 0.9553], ["Ga", 0.3156, 0.8316, 0.6434], ["Ga", 0.9512, 0.2418, 0.7629], ["O", 0.4362, 0.9149, 0.8796], ["Ga", 0.5583, 0.4455, 0.6699], ["Dy", 0.2779, 0.0114, 0.7774], ["Dy", 0.9403, 0.1237, 0.6531], ["O", 0.0222, 0.9703, 0.9613], ["O", 0.2808, 0.8604, 0.6799], ["Dy", 0.2865, 0.223, 0.8338], ["O", 0.2251, 0.999, 0.831], ["O", 0.0501, 0.1519, 0.8348], ["O", 0.6458, 0.12, 0.7005], ["Dy", 0.0479, 0.7957, 0.827], ["Ga", 0.8974, 0.6799, 0.7715], ["N", 0.8882, 0.5899, 0.7372], ["Dy", 0.0215, 0.8287, 0.9254], ["Ga", 0.0024, 0.5225, 0.7575], ["N", 0.8454, 0.6898, 0.9589], ["O", 0.1938, 0.3677, 0.9589], ["Ga", 0.3717, 0.7335, 0.7488], ["O", 0.0827, 0.1876, 0.7504], ["N", 0.83, 0.3873, 0.9657], ["Dy", 0.3209, 0.518, 0.8724], ["Dy", 0.0605, 0.6679, 0.7021], ["O", 0.1782, 0.6534, 0.74], ["Dy", 0.5582, 0.6252, 0.8131], ["Dy", 0.9366, 0.2701, 0.8264], ["Dy", 0.6002, 0.9667, 0.7891], ["O", 0.697, 0.8831, 0.6665], ["O", 0.2031, 0.5277, 0.6812], ["Dy", 0.7162, 0.9654, 0.7092], ["O", 0.3651, 0.3632, 0.8891], ["N", 0.6243, 0.6134, 0.6885], ["Dy", 0.2793, 0.011, 0.8821], ["O", 0.7946, 0.1659, 0.631], ["O", 0.4585, 0.218, 0.858], ["Ga", 0.3626, 0.2494, 0.7118], ["N", 0.5221, 0.2789, 0.6879], ["O", 0.2065, 0.584, 0.9029], ["N", 0.1355, 0.3238, 0.6312], ["N", 0.8795, 0.482, 0.6806], ["Dy", 0.411, 0.4203, 0.9355], ["O", 0.0924, 0.3766, 0.7893], ["O", 0.6122, 0.6183, 0.859], ["Dy", 0.0774, 0.1584, 0.9398], ["Dy", 0.6112, 0.1396, 0.8601], ["Ga", 0.4334, 0.1129, 0.9386], ["Dy", 0.0195, 0.975, 0.7309], ["Dy", 0.1734, 0.997, 0.6605], ["O", 0.8889, 0.1458, 0.9641], ["Dy", 0.1329, 0.3357, 0.7096], ["O", 0.3197, 0.6712, 0.6313], ["O", 0.7564, 0.3089, 0.8313], ["Ga", 0.815, 0.7164, 0.8672], ["Ga", 0.1501, 0.4909, 0.6446], ["Ga", 0.3822, 0.844, 0.8439], ["Ga", 0.8111, 0.4901, 0.8182], ["Dy", 0.6195, 0.8294, 0.8784], ["O", 0.4741, 0.6445, 0.9073], ["O", 0.434, 0.7085, 0.8428], ["N", 0.9841, 0.9698, 0.6355], ["O", 0.637, 0.4845, 0.9226], ["Dy", 0.4729, 0.6763, 0.6727], ["O", 0.7628, 0.0606, 0.8616], ["O", 0.3406, 0.222, 0.7904], ["N", 0.491, 0.7715, 0.7154], ["Dy", 0.8218, 0.7735, 0.6649], ["O", 0.1699, 0.8415, 0.6284], ["O", 0.2144, 0.2161, 0.6789], ["Ga", 0.8546, 0.5001, 0.6436]]}, "structure_after_r2scan": {"lattice_angstrom": [[9.567, 5.524, 0.0], [-9.567, 5.524, 0.0], [0.0, 0.0, 47.41]], "sites_fractional": [["Ga", 0.0011, 0.4992, 0.5882], ["Ga", 0.1621, 0.8309, 0.5904], ["Ga", 0.9993, 0.9917, 0.5965], ["Ga", 0.1559, 0.3248, 0.5911], ["Ga", 0.3307, 0.6608, 0.5909], ["Ga", 0.3287, 0.1612, 0.5915], ["Ga", 0.4913, 0.4896, 0.5979], ["Ga", 0.6677, 0.8326, 0.5864], ["Ga", 0.4957, 0.998, 0.5916], ["Ga", 0.6647, 0.3337, 0.591], ["Ga", 0.8335, 0.663, 0.5927], ["Ga", 0.8265, 0.1664, 0.5932], ["N", 0.1693, 0.6674, 0.577], ["N", 0.3313, 0.9971, 0.5775], ["N", 0.1601, 0.1593, 0.5784], ["N", 0.3309, 0.4949, 0.5792], ["N", 0.4983, 0.8306, 0.5787], ["N", 0.497, 0.3322, 0.579], ["N", 0.661, 0.6599, 0.5809], ["N", 0.8341, 0.0007, 0.5795], ["N", 0.6607, 0.1635, 0.5783], ["N", 0.8323, 0.4988, 0.5774], ["N", 0.995, 0.8289, 0.5782], ["N", 0.9919, 0.3277, 0.577], ["Ga", 0.1674, 0.6674, 0.5363], ["Ga", 0.3332, 0.0004, 0.5369], ["Ga", 0.1654, 0.165, 0.5377], ["Ga", 0.3336, 0.4986, 0.5379], ["Ga", 0.4986, 0.8332, 0.5366], ["Ga", 0.4991, 0.3335, 0.5379], ["Ga", 0.6653, 0.6631, 0.5377], ["Ga", 0.8363, 0.0024, 0.5375], ["Ga", 0.6663, 0.1667, 0.5372], ["Ga", 0.833, 0.5, 0.5367], ["Ga", 0.9993, 0.8336, 0.5374], ["Ga", 0.9991, 0.3321, 0.5366], ["N", 0.0, 0.5, 0.5235], ["N", 0.1667, 0.8333, 0.5235], ["N", 0.0, 0.0, 0.5235], ["N", 0.1667, 0.3333, 0.5235], ["N", 0.3333, 0.6667, 0.5235], ["N", 0.3333, 0.1667, 0.5235], ["N", 0.5, 0.5, 0.5235], ["N", 0.6667, 0.8333, 0.5235], ["N", 0.5, 0.0, 0.5235], ["N", 0.6667, 0.3333, 0.5235], ["N", 0.8333, 0.6667, 0.5235], ["N", 0.8333, 0.1667, 0.5235], ["Ga", 0.0, 0.5, 0.4822], ["Ga", 0.1667, 0.8333, 0.4822], ["Ga", 0.0, 0.0, 0.4822], ["Ga", 0.1667, 0.3333, 0.4822], ["Ga", 0.3333, 0.6667, 0.4822], ["Ga", 0.3333, 0.1667, 0.4822], ["Ga", 0.5, 0.5, 0.4822], ["Ga", 0.6667, 0.8333, 0.4822], ["Ga", 0.5, 0.0, 0.4822], ["Ga", 0.6667, 0.3333, 0.4822], ["Ga", 0.8333, 0.6667, 0.4822], ["Ga", 0.8333, 0.1667, 0.4822], ["N", 0.1667, 0.6667, 0.4687], ["N", 0.3333, 1.0, 0.4687], ["N", 0.1667, 0.1667, 0.4687], ["N", 0.3333, 0.5, 0.4687], ["N", 0.5, 0.8333, 0.4687], ["N", 0.5, 0.3333, 0.4687], ["N", 0.6667, 0.6667, 0.4687], ["N", 0.8333, 1.0, 0.4687], ["N", 0.6667, 0.1667, 0.4687], ["N", 0.8333, 0.5, 0.4687], ["N", 0.0, 0.8333, 0.4687], ["N", 1.0, 0.3333, 0.4687], ["Ga", 0.1667, 0.6667, 0.4275], ["Ga", 0.3333, 1.0, 0.4275], ["Ga", 0.1667, 0.1667, 0.4275], ["Ga", 0.3333, 0.5, 0.4275], ["Ga", 0.5, 0.8333, 0.4275], ["Ga", 0.5, 0.3333, 0.4275], ["Ga", 0.6667, 0.6667, 0.4275], ["Ga", 0.8333, 1.0, 0.4275], ["Ga", 0.6667, 0.1667, 0.4275], ["Ga", 0.8333, 0.5, 0.4275], ["Ga", 0.0, 0.8333, 0.4275], ["Ga", 1.0, 0.3333, 0.4275], ["N", 0.0, 0.5, 0.414], ["N", 0.1667, 0.8333, 0.414], ["N", 0.0, 0.0, 0.414], ["N", 0.1667, 0.3333, 0.414], ["N", 0.3333, 0.6667, 0.414], ["N", 0.3333, 0.1667, 0.414], ["N", 0.5, 0.5, 0.414], ["N", 0.6667, 0.8333, 0.414], ["N", 0.5, 0.0, 0.414], ["N", 0.6667, 0.3333, 0.414], ["N", 0.8333, 0.6667, 0.414], ["N", 0.8333, 0.1667, 0.414], ["Ga", 0.0, 0.5, 0.3727], ["Ga", 0.1667, 0.8333, 0.3727], ["Ga", 0.0, 0.0, 0.3727], ["Ga", 0.1667, 0.3333, 0.3727], ["Ga", 0.3333, 0.6667, 0.3727], ["Ga", 0.3333, 0.1667, 0.3727], ["Ga", 0.5, 0.5, 0.3727], ["Ga", 0.6667, 0.8333, 0.3727], ["Ga", 0.5, 0.0, 0.3727], ["Ga", 0.6667, 0.3333, 0.3727], ["Ga", 0.8333, 0.6667, 0.3727], ["Ga", 0.8333, 0.1667, 0.3727], ["N", 0.1667, 0.6667, 0.3592], ["N", 0.3333, 1.0, 0.3592], ["N", 0.1667, 0.1667, 0.3592], ["N", 0.3333, 0.5, 0.3592], ["N", 0.5, 0.8333, 0.3592], ["N", 0.5, 0.3333, 0.3592], ["N", 0.6667, 0.6667, 0.3592], ["N", 0.8333, 1.0, 0.3592], ["N", 0.6667, 0.1667, 0.3592], ["N", 0.8333, 0.5, 0.3592], ["N", 0.0, 0.8333, 0.3592], ["N", 1.0, 0.3333, 0.3592], ["H", 0.3333, 1.0, 0.3377], ["H", 0.1667, 0.1667, 0.3377], ["H", 0.3333, 0.5, 0.3377], ["H", 0.5, 0.8333, 0.3377], ["H", 0.6667, 0.6667, 0.3377], ["H", 0.6667, 0.1667, 0.3377], ["H", 0.8333, 0.5, 0.3377], ["H", 0.0, 0.8333, 0.3377], ["H", 1.0, 0.3333, 0.3377], ["Ga", 0.9765, 0.4886, 0.0003], ["Ga", 0.1682, 0.834, 0.0061], ["Ga", 0.0042, 0.9958, 0.9981], ["Ga", 0.1749, 0.338, 0.9988], ["Ga", 0.3257, 0.6606, 0.9982], ["Ga", 0.3427, 0.1743, 0.9944], ["Ga", 0.5089, 0.5096, 0.0013], ["Ga", 0.6669, 0.834, 0.0067], ["Ga", 0.5086, 0.0061, 0.9982], ["Ga", 0.69, 0.3401, 0.9984], ["Ga", 0.8409, 0.6727, 0.9983], ["Ga", 0.8461, 0.1704, 0.998], ["N", 0.1583, 0.6606, 0.013], ["N", 0.3388, 0.0037, 0.0118], ["N", 0.1721, 0.1686, 0.0113], ["N", 0.3364, 0.5031, 0.0139], ["N", 0.4957, 0.8316, 0.0121], ["N", 0.5119, 0.338, 0.0112], ["N", 0.6757, 0.673, 0.0151], ["N", 0.8383, 0.999, 0.0134], ["N", 0.676, 0.1668, 0.0131], ["N", 0.8316, 0.5096, 0.0167], ["N", 0.0041, 0.8362, 0.0149], ["N", 0.0079, 0.338, 0.0132], ["Ga", 0.1646, 0.6639, 0.0548], ["Ga", 0.3356, 0.0031, 0.0542], ["Ga", 0.1681, 0.1672, 0.0531], ["Ga", 0.333, 0.4998, 0.0546], ["Ga", 0.4976, 0.8331, 0.0546], ["Ga", 0.5024, 0.3336, 0.0531], ["Ga", 0.6684, 0.6659, 0.0557], ["Ga", 0.836, 0.0019, 0.0549], ["Ga", 0.6687, 0.1677, 0.054], ["Ga", 0.8327, 0.5012, 0.0559], ["Ga", 0.9983, 0.8331, 0.0554], ["Ga", 0.0016, 0.3341, 0.0542], ["N", 0.0, 0.5, 0.0683], ["N", 0.1667, 0.8333, 0.0683], ["N", 0.0, 0.0, 0.0683], ["N", 0.1667, 0.3333, 0.0683], ["N", 0.3333, 0.6667, 0.0683], ["N", 0.3333, 0.1667, 0.0683], ["N", 0.5, 0.5, 0.0683], ["N", 0.6667, 0.8333, 0.0683], ["N", 0.5, 0.0, 0.0683], ["N", 0.6667, 0.3333, 0.0683], ["N", 0.8333, 0.6667, 0.0683], ["N", 0.8333, 0.1667, 0.0683], ["Ga", 0.0, 0.5, 0.1096], ["Ga", 0.1667, 0.8333, 0.1096], ["Ga", 0.0, 0.0, 0.1096], ["Ga", 0.1667, 0.3333, 0.1096], ["Ga", 0.3333, 0.6667, 0.1096], ["Ga", 0.3333, 0.1667, 0.1096], ["Ga", 0.5, 0.5, 0.1096], ["Ga", 0.6667, 0.8333, 0.1096], ["Ga", 0.5, 0.0, 0.1096], ["Ga", 0.6667, 0.3333, 0.1096], ["Ga", 0.8333, 0.6667, 0.1096], ["Ga", 0.8333, 0.1667, 0.1096], ["N", 0.1667, 0.6667, 0.1231], ["N", 0.3333, 1.0, 0.1231], ["N", 0.1667, 0.1667, 0.1231], ["N", 0.3333, 0.5, 0.1231], ["N", 0.5, 0.8333, 0.1231], ["N", 0.5, 0.3333, 0.1231], ["N", 0.6667, 0.6667, 0.1231], ["N", 0.8333, 1.0, 0.1231], ["N", 0.6667, 0.1667, 0.1231], ["N", 0.8333, 0.5, 0.1231], ["N", 0.0, 0.8333, 0.1231], ["N", 1.0, 0.3333, 0.1231], ["Ga", 0.1667, 0.6667, 0.1643], ["Ga", 0.3333, 1.0, 0.1643], ["Ga", 0.1667, 0.1667, 0.1643], ["Ga", 0.3333, 0.5, 0.1643], ["Ga", 0.5, 0.8333, 0.1643], ["Ga", 0.5, 0.3333, 0.1643], ["Ga", 0.6667, 0.6667, 0.1643], ["Ga", 0.8333, 1.0, 0.1643], ["Ga", 0.6667, 0.1667, 0.1643], ["Ga", 0.8333, 0.5, 0.1643], ["Ga", 0.0, 0.8333, 0.1643], ["Ga", 1.0, 0.3333, 0.1643], ["N", 0.0, 0.5, 0.1778], ["N", 0.1667, 0.8333, 0.1778], ["N", 0.0, 0.0, 0.1778], ["N", 0.1667, 0.3333, 0.1778], ["N", 0.3333, 0.6667, 0.1778], ["N", 0.3333, 0.1667, 0.1778], ["N", 0.5, 0.5, 0.1778], ["N", 0.6667, 0.8333, 0.1778], ["N", 0.5, 0.0, 0.1778], ["N", 0.6667, 0.3333, 0.1778], ["N", 0.8333, 0.6667, 0.1778], ["N", 0.8333, 0.1667, 0.1778], ["Ga", 0.0, 0.5, 0.2191], ["Ga", 0.1667, 0.8333, 0.2191], ["Ga", 0.0, 0.0, 0.2191], ["Ga", 0.1667, 0.3333, 0.2191], ["Ga", 0.3333, 0.6667, 0.2191], ["Ga", 0.3333, 0.1667, 0.2191], ["Ga", 0.5, 0.5, 0.2191], ["Ga", 0.6667, 0.8333, 0.2191], ["Ga", 0.5, 0.0, 0.2191], ["Ga", 0.6667, 0.3333, 0.2191], ["Ga", 0.8333, 0.6667, 0.2191], ["Ga", 0.8333, 0.1667, 0.2191], ["N", 0.1667, 0.6667, 0.2326], ["N", 0.3333, 1.0, 0.2326], ["N", 0.1667, 0.1667, 0.2326], ["N", 0.3333, 0.5, 0.2326], ["N", 0.5, 0.8333, 0.2326], ["N", 0.5, 0.3333, 0.2326], ["N", 0.6667, 0.6667, 0.2326], ["N", 0.8333, 1.0, 0.2326], ["N", 0.6667, 0.1667, 0.2326], ["N", 0.8333, 0.5, 0.2326], ["N", 0.0, 0.8333, 0.2326], ["N", 1.0, 0.3333, 0.2326], ["H", 0.3333, 1.0, 0.2541], ["H", 0.1667, 0.1667, 0.2541], ["H", 0.3333, 0.5, 0.2541], ["H", 0.5, 0.8333, 0.2541], ["H", 0.6667, 0.6667, 0.2541], ["H", 0.6667, 0.1667, 0.2541], ["H", 0.8333, 0.5, 0.2541], ["H", 0.0, 0.8333, 0.2541], ["H", 1.0, 0.3333, 0.2541], ["Dy", 0.406, 0.7876, 0.925], ["Dy", 0.5756, 0.6188, 0.7343], ["O", 0.6843, 0.8097, 0.8063], ["O", 0.7315, 0.552, 0.7962], ["O", 0.9716, 0.567, 0.9199], ["N", 0.2728, 0.0462, 0.7277], ["N", 0.8293, 0.7955, 0.8977], ["N", 0.029, 0.8525, 0.778], ["Ga", 0.8096, 0.5077, 0.9434], ["N", 0.6418, 0.8906, 0.9236], ["Dy", 0.9554, 0.019, 0.8754], ["Dy", 0.7501, 0.1134, 0.929], ["N", 0.4159, 0.9013, 0.7596], ["O", 0.2712, 0.6531, 0.9611], ["O", 0.0104, 0.8256, 0.6913], ["O", 0.3394, 0.4155, 0.8243], ["O", 0.1078, 0.4283, 0.8498], ["O", 0.5329, 0.0253, 0.9598], ["O", 0.6865, 0.3469, 0.6297], ["Dy", 0.5915, 0.389, 0.8802], ["O", 0.9432, 0.0726, 0.6992], ["Dy", 0.2225, 0.546, 0.8104], ["O", 0.7819, 0.8321, 0.7376], ["O", 0.2041, 0.701, 0.8373], ["O", 0.904, 0.8339, 0.841], ["O", 0.3135, 0.1544, 0.6299], ["Dy", 0.4208, 0.9692, 0.7154], ["O", 0.0978, 0.7874, 0.8783], ["O", 0.5202, 0.576, 0.9657], ["Dy", 0.9043, 0.9419, 0.8018], ["Dy", 0.0927, 0.4733, 0.941], ["O", 0.8317, 0.6384, 0.6313], ["O", 0.0171, 0.5125, 0.627], ["N", 0.3608, 0.3876, 0.7274], ["O", 0.1285, 0.0357, 0.9018], ["O", 0.5835, 0.1702, 0.9074], ["Dy", 0.6286, 0.1637, 0.6567], ["N", 0.8413, 0.5332, 0.8569], ["Ga", 0.2904, 0.3018, 0.644], ["Dy", 0.0513, 0.5704, 0.8757], ["N", 0.4102, 0.6018, 0.776], ["O", 0.5025, 0.9693, 0.8235], ["O", 0.4806, 0.9807, 0.6311], ["O", 0.2925, 0.9207, 0.9255], ["Dy", 0.7617, 0.3508, 0.7164], ["N", 0.8232, 0.0891, 0.7883], ["N", 0.4637, 0.4693, 0.6383], ["Dy", 0.6874, 0.7204, 0.936], ["N", 0.989, 0.5557, 0.7956], ["O", 0.9597, 0.1785, 0.907], ["N", 0.9457, 0.3289, 0.7351], ["Dy", 0.2817, 0.3398, 0.7722], ["N", 0.3643, 0.1995, 0.955], ["Ga", 0.3174, 0.8246, 0.6436], ["Ga", 0.9488, 0.2122, 0.7629], ["O", 0.4386, 0.8911, 0.8795], ["Ga", 0.5588, 0.4322, 0.6694], ["Dy", 0.278, 0.9886, 0.7768], ["Dy", 0.9527, 0.1235, 0.6546], ["O", 0.0245, 0.9635, 0.9608], ["O", 0.279, 0.8423, 0.6802], ["Dy", 0.2892, 0.1965, 0.833], ["O", 0.233, 0.974, 0.8291], ["O", 0.0518, 0.1197, 0.8341], ["O", 0.6459, 0.1033, 0.7009], ["Dy", 0.056, 0.772, 0.8263], ["Ga", 0.9009, 0.6546, 0.772], ["N", 0.888, 0.5658, 0.7374], ["Dy", 0.0273, 0.8148, 0.9242], ["Ga", 0.0022, 0.4949, 0.7575], ["N", 0.8558, 0.6818, 0.9593], ["O", 0.2018, 0.3584, 0.9587], ["Ga", 0.3686, 0.7095, 0.7489], ["O", 0.0867, 0.1666, 0.7501], ["N", 0.8373, 0.3841, 0.9676], ["Dy", 0.3237, 0.4921, 0.8724], ["Dy", 0.0602, 0.6487, 0.7025], ["O", 0.1761, 0.6232, 0.7393], ["Dy", 0.5604, 0.5942, 0.8135], ["Dy", 0.9402, 0.241, 0.8265], ["Dy", 0.5983, 0.9281, 0.7886], ["O", 0.6855, 0.8644, 0.6668], ["O", 0.2077, 0.5126, 0.6815], ["Dy", 0.7158, 0.9488, 0.7098], ["O", 0.3709, 0.3415, 0.8906], ["N", 0.6276, 0.5998, 0.6883], ["Dy", 0.2851, 0.988, 0.8817], ["O", 0.8005, 0.1578, 0.6316], ["O", 0.4584, 0.1902, 0.8578], ["Ga", 0.3692, 0.2323, 0.7128], ["N", 0.5225, 0.2642, 0.6872], ["O", 0.2104, 0.5587, 0.904], ["N", 0.1362, 0.3191, 0.6306], ["N", 0.8858, 0.4583, 0.6806], ["Dy", 0.4188, 0.4091, 0.9355], ["O", 0.0904, 0.3482, 0.7896], ["O", 0.6129, 0.5868, 0.8593], ["Dy", 0.089, 0.1487, 0.9378], ["Dy", 0.6146, 0.1132, 0.8582], ["Ga", 0.4426, 0.0999, 0.9382], ["Dy", 0.0168, 0.9525, 0.7311], ["Dy", 0.1752, 0.9887, 0.6622], ["O", 0.9025, 0.1524, 0.9628], ["Dy", 0.1398, 0.3206, 0.7104], ["O", 0.3219, 0.6651, 0.6314], ["O", 0.7607, 0.2802, 0.8305], ["Ga", 0.8161, 0.6836, 0.8668], ["Ga", 0.1507, 0.484, 0.6452], ["Ga", 0.3862, 0.8159, 0.8441], ["Ga", 0.8184, 0.4643, 0.819], ["Dy", 0.625, 0.802, 0.8769], ["O", 0.4792, 0.6269, 0.9072], ["O", 0.4392, 0.6816, 0.8439], ["N", 0.9846, 0.9644, 0.6358], ["O", 0.6422, 0.4685, 0.9235], ["Dy", 0.4735, 0.6636, 0.6726], ["O", 0.7624, 0.0303, 0.8613], ["O", 0.3442, 0.2006, 0.7897], ["N", 0.4915, 0.7513, 0.716], ["Dy", 0.8225, 0.7676, 0.6658], ["O", 0.1733, 0.8387, 0.6288], ["O", 0.2037, 0.2056, 0.6775], ["Ga", 0.8557, 0.4921, 0.6448]]}, "definitions": "The barrier for holes is the channel's valence edge less the insulator's, and that for electrons is the insulator's conduction edge less the channel's. By our own rule, the glass's valence edge passes over one filled level for every 20 anions, which in oxides usually puts it 0.2 to 0.7 eV under the highest, and with nitrogen can put it further. Its conduction edge passes over up to as many empty levels that are spread over fewer than ten atoms.", "run_times": ["r²SCAN and HSE06 on the channel's crystal in our DFT code (4 atoms): 11 s on 16 vCPUs (Intel Xeon).", "melt, quench and vibrations of the glass with PET-MAD, 6 runs (106 atoms): 939 to 1,050 s each on 4 vCPUs (Intel Xeon).", "r²SCAN relaxation of the glass in our DFT code, 6 runs (106 atoms): 121 to 593 s each on 16 vCPUs (AMD EPYC, Intel Xeon).", "levels of the glass in our DFT code, once with HSE06 and twice with dielectric-dependent PBE0, 6 runs (106 atoms): 275 to 539 s each on 16 vCPUs (AMD EPYC).", "melt and quench of the insulator on the channel with PET-MAD, 10 runs (291 atoms): 633 to 2,112 s each on 16 vCPUs (AMD EPYC, Intel Xeon).", "r²SCAN relaxation of the stack in our DFT code, 10 runs (381 atoms): 438 to 1,362 s each on 16 vCPUs (AMD EPYC, Intel Xeon)."]}